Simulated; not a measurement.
{"formula": "NpSe4Cl6", "space_group": "P-1", "property": "magnetic ground state among collinear orders", "method": {"name": "r²SCAN+rVV10", "program": "dft", "known_error": "On compounds of Ce, Yb and the actinides in our tests, it told rightly whether a magnet has a net moment or is an antiferromagnet in 29 of 41, and gave moments to 30 of 43 that have no magnetic order."}, "notes": ["The moments are spins alone, and a site's is that within a sphere whose radius is about 0.4 of its atom's shortest bond.", "The values with spin–orbit coupling rest on a further run, with no atom moved and the spins started along c. All the others leave it out. A small change in an actinide's spin doesn't show that the coupling matters little.", "A partly filled 5f shell has several states in r²SCAN, and a calculation can end in one that is up to 0.1 eV per atom above the lowest, with another gap and another ranking of the magnetic orders.", "The moments on neptunium are the spins alone, without the orbital moment, which opposes the spin and is usually as large or larger. The real moments on neptunium, and their order, may be quite different, or they may vanish.", "r²SCAN puts the filled 5f levels of neptunium too high and the empty ones too low, so the real gap may be much wider than r²SCAN's, as it was by 1.5 to 2 eV in our tests of three dioxides.", "With spin–orbit coupling a gap in r²SCAN+rVV10 is usually too narrow, so it needn't be nearer the real one than the gap without."], "caution": "Some of these results are doubtful; see the notes after them.", "structure": {"cell": {"a": 7.297, "b": 7.206, "c": 8.131, "alpha": 96.93, "beta": 111.27, "gamma": 119.94}, "sites": [["Np", "1a", 0, 0, 0], ["Se", "2i", 0.1379, 0.762, 0.5026], ["Se", "2i", 0.2389, 0.5822, 0.6969], ["Cl", "2i", 0.2188, 0.1921, 0.8105], ["Cl", "2i", 0.2678, 0.3949, 0.2666], ["Cl", "2i", 0.3263, 0.9193, 0.1535]], "relaxed_in": "r²SCAN+rVV10", "starting_structure": "a guess, made by putting other elements into another crystal's structure, and relaxing or resizing it with learned potentials"}, "values": {"magnetic_order": "ferromagnetic", "kind_of_order_is_decided_in_this_method": false, "net_moment_μB_per_formula_unit": 3.0, "magnetisation_T": 0.11, "site_moments_μB": {"Np": 2.82}, "with_spin_orbit": {"sizes_of_spin_moments_μB": {"Np": 2.68}, "net_spin_moment_μB_per_formula_unit": 2.87}, "without_it_on_the_same_k_points": {"sizes_of_spin_moments_μB": {"Np": 2.82}, "net_spin_moment_μB_per_formula_unit": 3.0}, "list_of_orders": [{"order": "spins opposed in all of the Np–Np pairs at 7.21 Å, none at 7.26 Å and none at 7.85 Å", "energy_meV_per_magnetic_atom": -0.1}, {"order": "spins opposed in all of the Np–Np pairs at 7.21 Å, all at 7.26 Å and none at 7.85 Å", "energy_meV_per_magnetic_atom": 0.0}, {"order": "spins opposed in none of the Np–Np pairs at 7.21 Å, all at 7.26 Å and none at 7.85 Å", "energy_meV_per_magnetic_atom": 0.0}, {"order": "spins opposed in all of the Np–Np pairs at 7.21 Å, all at 7.26 Å and all at 7.85 Å", "energy_meV_per_magnetic_atom": 0.0}, {"order": "parallel spins", "energy_meV_per_magnetic_atom": 0}]}, "ground_state": {"method": "r²SCAN+rVV10", "program": "dft", "energy_above_hull_meV_per_atom": 0}, "notes_on_the_results": {"notes": ["By their coarse meshes of k-points, the list's energies can be several meV off.", "The crystal's relaxation moved far from the starting structure.", "The magnetic order is undecided, since the lowest states are too close to rank with confidence. One of them has opposed spins and no net moment, and the values are for another. The spins lie 7.2 Å or more apart and hardly couple, so they would be paramagnetic at all but the lowest temperatures.", "No state is clearly lower than this one, of those found from 13 collinear starts. The list's distances and energies, per Np, are from rougher runs with fewer k-points, on the structure relaxed from parallel spins. With the full k-points, and relaxed only where that promised a gain, the best other state lies 0.1 meV per Np lower. That is so slight that parallel spins are shown by convention. The gap depends on the order: in r²SCAN+rVV10 and on the same k-points, another state, with opposed spins and no net moment, has a gap that is 0.05 eV wider. The list leaves out further states, from 0.0 up."]}}